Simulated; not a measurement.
{"conductor": "W (bcc)", "boundary": "Σ73 (981)[-111] symmetric tilt boundary", "disorientation_deg": 11.6, "series": ["The resistance of grain boundaries in W (bcc): symmetric tilt about [-111]", "The resistance of the Σ73 (981)[-111] symmetric tilt boundary in cubic conductors"], "method": "Landauer transmission at zero bias between two semi-infinite perfect crystals, from plane-wave PAW DFT in our DFT code, in r²SCAN, PBEsol, LAK (the meta-GGA of Lebeda, Aschebrock and Kümmel) and PBEsol+SOC (with spin–orbit coupling), all on one structure. The junction's potential comes from a slab of 232 atoms, with about 15 Å or more of each crystal, k-points that span 38 Å or more, a Gaussian smearing of 0.1 eV and no search for lower electronic states. Each crystal's potential comes from a bulk run of its own. The plane waves fade out smoothly around 330 eV in r²SCAN, 330 eV in PBEsol, 570 eV in LAK and 330 eV in PBEsol+SOC. The conductance per area, G, is averaged over the electrons' energies at 300 K, with the atoms at rest, and is summed over 880 inequivalent k-points in r²SCAN, which the program refined. With G₁ and G₂ the perfect crystals' ballistic conductances, the specific resistance is 1/G − (1/G₁ + 1/G₂)/2, a formula that takes the arriving electrons' directions to be randomised. 1 fΩ m² is 10⁻¹⁵ Ω m². In r²SCAN, PBEsol, LAK and PBEsol+SOC we left out the program's second self-consistent run, at 300 K and on refined k-points.", "structure_found_by": "The clean boundary is flat, ordered and at 0 K. 12,427 trials on interatomic potentials, ranked by the learned potential PET-MAD, proposed its forms. r²SCAN relaxed the best in a periodic bicrystal, whose boundaries are about 19 Å apart, and this is the lowest that ended soundly, or the simplest that ties with it. It was then set between two perfect crystals at r²SCAN's lattice, which were held at the offset of that bicrystal's grains, and r²SCAN relaxed the 31 Å between them again, in a slab with about 7 Å or more of each.", "tests": "On 15 ordered grain boundaries in 11 conductors, 25 Å of each crystal in the slab changed the resistance by at most 0.5%. Relaxing a region about 10 Å thicker around each of those boundaries changed its resistance by at most 2%. As a second code, SIESTA with TBtrans repeated 200 of our smaller ordered boundaries in PBEsol, on the same structures and by the same formula. Of those, 95 had a guest, and 183 were drawn at random. It gave no result on 2 more. Our DFT code's whole resistance differed from SIESTA's by a median 1.3%, and by at most 20%.", "lab_check": "This method missed its lab check. As a share of what measured polycrystals show for each boundary crossed, which is itself uncertain by up to twofold, the median resistance of clean coincidence boundaries was about 90% in Al, 20% in Cu and 20% in Ni. Against less certain measurements it was about 50% in Au and 80% in Mo. Aluminium's coherent twin resisted 9 times as much as in its one measurement, in each of two programs. Earlier studies by this method missed too, as real boundaries in bulk metals resisted more than the calculated ones.", "results": {"r²SCAN": {"specific_resistance_fOhm_m2": 0.853, "conductance_per_fOhm_m2": 0.4783, "perfect_crystal's_ballistic_conductance_per_fOhm_m2": 0.808, "percent_of_channels_reflected": 40.8, "program's_estimate_of_the_k_sum's_error_in_the_conductance_percent": 0.8}, "PBEsol": {"specific_resistance_fOhm_m2": 0.78, "conductance_per_fOhm_m2": 0.5259, "perfect_crystal's_ballistic_conductance_per_fOhm_m2": 0.891, "percent_of_channels_reflected": 41.0, "program's_estimate_of_the_k_sum's_error_in_the_conductance_percent": 0.8}, "LAK": {"specific_resistance_fOhm_m2": 1.04, "conductance_per_fOhm_m2": 0.4058, "perfect_crystal's_ballistic_conductance_per_fOhm_m2": 0.704, "percent_of_channels_reflected": 42.3, "program's_estimate_of_the_k_sum's_error_in_the_conductance_percent": 0.8}, "PBEsol+SOC": {"specific_resistance_fOhm_m2": 0.876, "conductance_per_fOhm_m2": 0.455, "perfect_crystal's_ballistic_conductance_per_fOhm_m2": 0.756, "percent_of_channels_reflected": 39.9, "program's_estimate_of_the_k_sum's_error_in_the_conductance_percent": 0.8}}, "range_across_methods_as_percent_of_their_mean": 29.7, "resistivity_that_one_such_boundary_across_a_line_every_10_nm_would_add_uOhm_cm": {"r²SCAN": 8.53, "PBEsol": 7.8, "LAK": 10.4, "PBEsol+SOC": 8.76}, "copper_calculated_likewise": {"boundary": "Σ5 (210)[001] symmetric tilt boundary", "specific_resistance_fOhm_m2": {"r²SCAN": 0.142, "PBEsol": 0.14, "LAK": 0.146}, "this_boundary's_over_that": {"r²SCAN": 6.0, "PBEsol": 5.6, "LAK": 7.1}}, "the_boundary": {"about": "In r²SCAN, for the clean boundary in the periodic bicrystal. A bond joins atoms within 3.83 Å. An atom is disturbed if its neighbours lie, as a root mean square, over a tenth of the shortest bond from their places in either grain.", "lattice_constants_A": [3.169, 3.169, 3.169], "energy_J_m2": 1.936, "excess_volume_A3_per_A2": 0.15, "repeat's_area_A2": 60.7, "the_boundary's_plane_is": "a glide plane", "disturbed_atoms_per_nm2": 16.5, "net_bonds_missing_per_nm2": 0.0, "shortest_distances_A": {"bicrystal": {"W–W": 2.48}, "bulk": {"W–W": 2.74}}}, "its_electrons": {"method": "r²SCAN", "percent_reflected_at_0.15_eV_below_the_Fermi_level_at_it_and_0.15_eV_above": [40, 41, 43], "least_and_most_Bader_charge_e": {"between_the_crystals": {"W": [-0.1, 0.06]}, "in_the_lower_crystal": {"W": 0.01}}}, "structure": {"repeat_in_the_plane_A": [[2.7444, 0.0, 0.0], [-0.9148, 22.1073, 0.0]], "lower_crystal": {"fills_the_heights_below_A": 3.487, "vectors_A": [[2.7444, 0.0, 0.0], [-0.9148, 22.1073, 0.0], [-0.9148, 2.5741, 0.2623]], "atoms_A": [["W", 0.229, 4.24, 9.388]]}, "atoms_between_A": [["W", 1.145, 13.924, 3.618], ["W", 0.232, 16.493, 3.877], ["W", -0.684, 19.069, 4.133], ["W", 1.144, 21.65, 4.394], ["W", 1.14, 2.123, 4.657], ["W", 0.221, 4.7, 4.927], ["W", 2.049, 7.271, 5.196], ["W", 1.136, 9.838, 5.466], ["W", 0.226, 12.402, 5.728], ["W", 2.064, 14.967, 5.984], ["W", 1.15, 17.543, 6.23], ["W", 0.234, 20.127, 6.482], ["W", 0.227, 0.609, 6.741], ["W", 2.052, 3.193, 7.013], ["W", 1.132, 5.771, 7.294], ["W", 0.22, 8.339, 7.576], ["W", 2.055, 10.899, 7.849], ["W", 1.152, 13.455, 8.103], ["W", 0.243, 16.02, 8.335], ["W", -0.673, 18.601, 8.568], ["W", 1.147, 21.194, 8.816], ["W", 1.135, 1.674, 9.088], ["W", 0.209, 4.254, 9.372], ["W", 2.036, 6.829, 9.672], ["W", 1.129, 9.396, 9.966], ["W", 0.231, 11.948, 10.24], ["W", 2.077, 14.502, 10.468], ["W", 1.172, 17.073, 10.672], ["W", 0.247, 19.671, 10.89], ["W", 0.233, 0.16, 11.155], ["W", 2.036, 2.734, 11.449], ["W", 1.104, 5.299, 11.743], ["W", 0.192, 7.887, 12.059], ["W", 2.046, 10.457, 12.376], ["W", 1.165, 13.003, 12.636], ["W", 0.275, 15.559, 12.819], ["W", -0.642, 18.148, 12.973], ["W", 1.172, 20.754, 13.205], ["W", 1.133, 1.224, 13.518], ["W", 0.171, 3.744, 13.836], ["W", 1.977, 6.315, 14.086], ["W", 1.095, 8.958, 14.464], ["W", 0.241, 11.534, 14.818], ["W", 2.132, 14.089, 15.022], ["W", 1.231, 16.67, 15.11], ["W", 0.307, 19.258, 15.236], ["W", -0.645, 21.853, 15.539], ["W", 1.984, 2.189, 16.006], ["W", 1.016, 4.707, 16.196], ["W", 0.069, 7.286, 16.376], ["W", 2.028, 10.073, 16.926], ["W", 1.271, 12.692, 17.301], ["W", 0.385, 15.302, 17.332], ["W", -0.541, 17.871, 17.346], ["W", 1.276, 20.426, 17.473], ["W", 1.008, 0.621, 18.298], ["W", 0.037, 3.121, 18.428], ["W", 1.836, 5.67, 18.503], ["W", 0.867, 8.227, 18.581], ["W", 0.41, 19.281, 19.496], ["W", 1.378, 16.724, 19.573], ["W", -0.42, 14.174, 19.649], ["W", 0.551, 11.675, 19.778], ["W", 1.733, 9.372, 20.603], ["W", -0.084, 6.817, 20.73], ["W", 0.842, 4.249, 20.745], ["W", 1.728, 1.638, 20.776], ["W", 1.571, 21.127, 21.151], ["W", -0.388, 18.34, 21.701], ["W", 0.558, 15.76, 21.88], ["W", 1.527, 13.242, 22.071], ["W", -0.187, 10.799, 22.538], ["W", 0.764, 8.204, 22.841], ["W", 1.688, 5.616, 22.966], ["W", 2.589, 3.035, 23.055], ["W", 0.699, 0.48, 23.259], ["W", 0.638, 20.012, 23.612], ["W", 1.519, 17.368, 23.991], ["W", -0.287, 14.798, 24.241], ["W", 0.676, 12.278, 24.558], ["W", 1.629, 9.7, 24.872], ["W", -0.184, 7.094, 25.103], ["W", 0.733, 4.505, 25.258], ["W", 1.622, 1.949, 25.441], ["W", 1.589, 21.511, 25.701], ["W", -0.266, 18.94, 26.018], ["W", 0.647, 16.352, 26.334], ["W", 1.579, 13.788, 26.628], ["W", -0.225, 11.214, 26.922], ["W", 0.704, 8.618, 27.186], ["W", 1.629, 6.019, 27.405], ["W", 2.534, 3.449, 27.609], ["W", 0.688, 0.895, 27.837], ["W", 0.671, 20.45, 28.111], ["W", 1.579, 17.882, 28.405], ["W", -0.249, 15.307, 28.705], ["W", 0.678, 12.728, 28.989], ["W", 1.604, 10.14, 29.26], ["W", -0.216, 7.547, 29.508], ["W", 0.7, 4.967, 29.742], ["W", 1.61, 2.401, 29.973], ["W", 1.598, 21.953, 30.227], ["W", -0.237, 19.393, 30.5], ["W", 0.675, 16.825, 30.783], ["W", 1.594, 14.247, 31.064], ["W", -0.23, 11.662, 31.335], ["W", 0.691, 9.073, 31.595], ["W", 1.607, 6.49, 31.846], ["W", 2.521, 3.914, 32.092], ["W", 0.684, 1.348, 32.348], ["W", 0.679, 20.891, 32.61], ["W", 1.592, 18.325, 32.881], ["W", -0.237, 15.753, 33.149], ["W", 0.683, 13.176, 33.419], ["W", 1.601, 10.596, 33.683], ["W", -0.227, 8.016, 33.943], ["W", 0.689, 5.439, 34.2], ["W", 1.602, 2.87, 34.459]], "upper_crystal": {"fills_the_heights_above_A": 34.59, "vectors_A": [[-2.7444, 0.0, 0.0], [0.9148, -22.1073, 0.0], [0.9148, -2.5741, 0.2623]], "atoms_A": [["W", 1.601, 17.868, 28.426]]}}, "run_times": ["r²SCAN relaxation between two leads, in our DFT code (172 atoms): 54 s on one H100.", "r²SCAN transmission in our DFT code (232 atoms): 10,980 s on 32 vCPUs (AMD EPYC 9755).", "PBEsol transmission in our DFT code (232 atoms): 450 s on one H100.", "LAK transmission in our DFT code, in which at least one calculation stopped for want of memory: 111 s on 32 vCPUs (AMD EPYC).", "LAK transmission in our DFT code (232 atoms): 520 s on one H100.", "PBEsol+SOC transmission in our DFT code (232 atoms): 2,737 s on one H100."]}